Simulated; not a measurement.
{"formula": "BaCuO2", "space_group": "P6_3/mmc", "property": "relaxed structure and formation energy", "method": {"name": "r²SCAN", "program": "dft", "known_error": "On oxides and halides in our tests, it missed measured formation enthalpies by 0.07 eV per atom and volumes by 1% on average. Its competing phases and elements may have used any of our builds. Put on one zero, their energies agreed within 0.13 meV per atom in nine of ten, but about one magnetic run in fifty ended in another state."}, "notes": ["A learned potential took the relaxation's first steps, and DFT finished it. No distortion of lower symmetry was looked for, except any that an order of spins or orbitals brings, so the crystal may be unstable against one.", "The hull is built from a list of measured and predicted phases of these elements, in the same method. Most of those were relaxed by a learned potential and then loosely by DFT, which in a few left the potential's cell as it was.", "In our tests the cohesive energies of 22 transition metals missed by 0.4 eV per atom on average, and a compound carries its elements' errors in proportion.", "The formation energy is relative to bcc Ba, fcc Cu and O₂ molecules.", "r²SCAN can choose the wrong magnetic order, or give one to a crystal that really has none."], "caution": "Some of these results are doubtful; see the notes after them.", "structure": {"cell": {"a": 4.162, "c": 11.699}, "sites": [["Ba", "2a", 0, 0, 0], ["Cu", "2c", "1/3", "2/3", 0.25], ["O", "4f", "1/3", "2/3", 0.103]], "relaxed_in": "r²SCAN", "before_relaxation": {"source": "a calculated one from the Alexandria database", "space_group": "P6_3/mmc", "cell": {"a": 4.209, "c": 11.822}, "sites": [["Ba", "2a", 0, 0, 0], ["Cu", "2c", "1/3", "2/3", 0.25], ["O", "4f", "1/3", "2/3", 0.1024]]}}, "values": {"formation_energy_eV_per_atom": -1.685, "energy_above_hull_meV_per_atom": 179, "cohesive_energy_eV_per_atom": 4.59, "band_gap_eV": 0.08, "density_g_per_cm3": 4.41, "volume_Å3_per_atom": 21.93, "magnetic_order": "ferromagnetic", "kind_of_order_is_decided_in_this_method": false, "net_moment_μB_per_formula_unit": 1.0, "dimensions_of_bonding": 3, "is_polar": false, "nearest_neighbours_Å": {"Cu–O": 1.72, "Ba–O": 2.69}, "neighbours": {"Ba": "6 O at 2.69 Å [BaO₆ octahedron, angles 79 to 101°]", "Cu": "2 O at 1.72 Å (180° apart)", "O": "1 Cu at 1.72 Å and 3 Ba at 2.69 Å"}, "shortest_distances_of_other_pairs_Å": {"Ba–Cu": 3.79}, "lowest_mixture_of_other_formulas": [{"formula": "Ba2CuO3", "space_group": "Immm", "share_of_atoms": 0.5, "formation_energy_eV_per_atom": -2.188, "structure_is_from": "the Materials Project"}, {"formula": "BaCu2O3", "space_group": "Pmmn", "share_of_atoms": 0.5, "formation_energy_eV_per_atom": -1.489, "structure_is_by_analogy": true}], "energy_above_that_mixture_meV_per_atom": 153}, "notes_on_the_results": {"notes": ["Through its 6 O, Ba shares edges with 6 Ba. That count leaves out Cu.", "The crystal lies 179 meV per atom above another structure of this formula, one from the Materials Project in space group Cmcm. That structure has a formation energy of −1.864 eV per atom and 16.5 Å³ per atom, and is listed with 8 atoms in its primitive cell. On its own mesh of k-points, that structure's gap is 1.0 eV in r²SCAN (a full calculation may find another magnetic order, and a gap that differs by about 1 eV).", "The magnetic order is undecided, since the lowest states are too close to rank with confidence.", "A distortion to a lower symmetry shifts atoms by up to 0.03 Å, which is averaged out in the structure that is given.", "Whether the band gap is direct is left open, since the calculated cell, of 32 atoms, is nearly 4 copies of a smaller one, whose bands it folds together.", "Without a U, the gap in r²SCAN of a compound with moments on an open d shell can be several times too narrow.", "The bands are those of the cell of 32 atoms that gives the energy. It is made of copies or near copies of a smaller one, of 8 atoms, but a fresh run in that ended 5.4 meV per atom higher, with no gap on its own k-mesh. Such a difference can come from another state of the electrons, from a slight distortion that is lost, or from the k-mesh.", "A further start on the same structure and k-points, with the DFT code's light search for a lower state, ended at the same energy, as far as two builds can be compared. That search tries few states, and is no full test of this one's stability, so there may be a lower one, with other bands."]}, "run_times": {"relaxation_and_ground_state": ["The learned potential PET-MAD, first guess at the structure, which DFT may not use (8 atoms): 11 s on 4 vCPUs (Intel Xeon).", "r²SCAN single point, 10 runs (8 atoms): from 7 s (72 k-points, spin-polarised) to 28 s (720 k-points, spin-polarised) on 4 vCPUs (AMD EPYC), summing to 2.2 min.", "r²SCAN single point, 16 runs (spin-polarised): from 8 s (16 atoms, 128 k-points, light settings) to 80 s (32 atoms, 216 k-points) on 16 vCPUs (AMD EPYC), summing to 6.5 min.", "r²SCAN relaxation, 8 runs (spin-polarised): from 14 s (8 atoms, 324 k-points, 5 steps) to 76 s (32 atoms, 120 k-points, 3 steps) on 16 vCPUs (AMD EPYC), summing to 4.1 min.", "r²SCAN single point with band energies, 2 runs (32 atoms, 120 k-points, bands at 90 k-points, spin-polarised): 4.0 to 13 min each on 16 vCPUs (Intel Xeon).", "r²SCAN single point with band energies (32 atoms, 120 k-points, bands at 8 k-points, spin-polarised): 9.7 min on 4 vCPUs (Intel Xeon).", "r²SCAN single point with a light search for a lower state (32 atoms, 120 k-points, spin-polarised): 6.7 min on 16 vCPUs (Intel Xeon).", "Together these used 10 vCPU-hours."]}}